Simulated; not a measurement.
{"fragment": "CH2CN", "formula": "C2H2N", "face": "HfN(100)", "about": "Part of a network of reactions for the thermal atomic layer deposition of HfN on itself. The slab was cut from the crystal at rev-vdW-DF2's lattice (a = 4.529 Å), and is 6.9 Å thick, with its lowest 50% of atoms held and Hf and N outermost. In rev-vdW-DF2 it had the lowest surface energy of 6 endings with the film's own formula, of 6 low-index faces that aren't polar, each in its smallest cell. In rev-vdW-DF2's tests of this slab with Cl, CO and an adatom, a finer k-mesh than the energies' moved an energy of adsorption by up to 0.02 eV (1.1%), a wider cell (where the site was the same) by 0.01 eV (0.6%), and more held layers by 0.07 eV (3.0%), where the percentages are of those energies' mean size. Its low work function can bring the program's warning of density in the vacuum, but 7.5 Å more vacuum moved the energies of NH₃, NH₂ and Br by at most 0.001 eV (0.1% of their binding). Vibrations are taken on a rigid slab, so by the reduced mass the stretch of a bond to one of its N, other than H's, can be a quarter or more too low.", "method": "Plane-wave PAW DFT. rev-vdW-DF2 made the structures and vibrations, from starts that learned potentials proposed, and r²SCAN+rVV10, optB88-vdW and RPBE are single points on those structures. optB88-vdW is close kin to rev-vdW-DF2, so their agreement shows little, and RPBE has no dispersion, so it binds large fragments too weakly. A star marks what is adsorbed. Each fragment is alone in its cell on a clean face, where a film that grows is crowded and rough. Energies are electronic, with no zero-point energy unless they say so. The slab is Hf40N40, with its lowest 40 atoms held, in a cell of 1.03 nm² by 22.5 Å, with a dipole correction. Its k-mesh is 2×2 shifted for structures and 3×3 for energies, which are extrapolated from a Gaussian smearing of 0.2 eV. Each energy had a search for lower electronic states. rev-vdW-DF2's also tested for a magnet, and the other methods have spin only where it found one. Free molecules and solids were relaxed in rev-vdW-DF2 too, in cells and meshes of their own, and each method has one cutoff for them and the slab. Atoms count as bonded within 1.22 times the sum of their covalent radii plus 0.1 Å, and hollows of different stacking aren't told apart. Wavenumbers are with the slab held still, so by the reduced mass the stretch of a bond to one of its atoms is too low, by up to about half where that atom is much the lighter.", "search": "The learned potential PET-MAD relaxed 112 starts, which were made by docking it at random sites. It then tried 64 changes to the lowest. Another learned potential relaxed 144 more starts. DFT relaxed 2 of the proposed structures.", "known_errors": ["Against 9 binding energies of H, O and small molecules on Ru, Rh and Ir, derived from measurements, the mean absolute error was 0.33 eV (29% of the mean size) in rev-vdW-DF2, 0.49 (43%) in r²SCAN+rVV10, 0.33 (29%) in optB88-vdW and 0.29 (25%) in RPBE. In rev-vdW-DF2, all of them were too strong. RPBE's error is mostly that of NH₃ and two alkanes, which it binds too weakly or not at all. In rev-vdW-DF2, 7 differences between them of over 0.2 eV (0.61 on average) were 25% off, and 100% had the right sign. So rev-vdW-DF2 missed our pass mark (0.2 eV and 25%, with differences under 50% off and 85% right in sign). Trends between faces are barely tested. No measured case had a halogen, a precursor or a large ligand, or was on Mo or a compound.", "A random 75 early fragments were searched again, about three times as hard and from another seed. In rev-vdW-DF2 that found a state over 0.1 eV lower (3% of a mean formation energy) in 6 of them, by at most 0.8 eV. The larger ones among them had had about 50 to 65 starts on PET-MAD, where later ones have 112."], "first_starts_that_became_something_else_on_PET-MAD": {"cyclo[CCH2N]*": 1}, "formation_energy_eV": {"reaction": "2 CH4(g) + NH3(g) → CH2CN* + 4.5 H2(g)", "rev-vdW-DF2": 1.68, "r²SCAN+rVV10": 1.77, "optB88-vdW": 1.43, "RPBE": 2.39, "range": "0.96 eV, 53% of their mean size (0.34 eV without RPBE)", "signs": "agree"}, "in_rev-vdW-DF2": {"bonded": "C to 1 Hf; N to 1 Hf", "bonds_to_the_slab_Å": {"C1–Hf(s)": [2.49], "N5–Hf(s)": [2.3]}, "own_bonds_Å": {"C1–H2": 1.1, "C1–H3": 1.1, "C1–C4": 1.39, "C4–N5": 1.19}, "bader_charge_e": -0.73, "bader_charges_e": {"C1": -0.21, "H2": 0.03, "H3": 0.04, "C4": 0.77, "N5": -1.36}, "work_function_eV": {"clean": 2.87, "with_it": 3.11}, "d_band_centre_of_the_bonded_atoms_when_clean_eV": 1.44, "largest_move_of_a_slab_atom_Å": 0.13, "wavenumbers_cm-1": "100 131 142 274 305 385 493 560 792 1029 1034 1376 2083 2980 3039", "poses_and_their_eV_above_it_on_the_structures_mesh": [["C to 1 Hf; N to 1 Hf", 0.0], ["C to 1 Hf; N to 1 Hf", 0.54]], "structure_Å": "C1 0.00 0.00 2.46; H2 -1.00 0.13 2.88; H3 0.72 0.71 2.89; C4 0.44 -1.32 2.44; N5 0.81 -2.43 2.26; Hf(s) -0.10 0.31 -0.01; Hf(s) 0.92 -2.76 -0.02"}, "run_times": ["a search for a fragment's poses with the learned potential PET-MAD (85 atoms): 316 s on 16 vCPUs (AMD EPYC).", "relaxations with a learned potential, and not DFT (85 atoms): 20 s on one shared H100.", "rev-vdW-DF2 relaxation of a slab, 3 runs (80 to 85 atoms): 41 to 130 s each on 16 vCPUs (AMD EPYC, Intel Xeon).", "rev-vdW-DF2 single point on a slab, with a search for lower electronic states, 3 runs (80 to 85 atoms): 29 to 1,468 s each on 16 vCPUs (AMD EPYC, Intel Xeon).", "r²SCAN+rVV10 single point on a slab, with a search for lower electronic states, 2 runs (80 to 85 atoms): 399 to 668 s each on 16 vCPUs (Intel Xeon).", "optB88-vdW single point on a slab, with a search for lower electronic states, 2 runs (80 to 85 atoms): 113 to 164 s each on 16 vCPUs (Intel Xeon).", "RPBE single point on a slab, with a search for lower electronic states, 2 runs (80 to 85 atoms): 51 to 57 s each on 16 vCPUs (AMD EPYC).", "rev-vdW-DF2 force constants of an adsorbate by finite differences in the DFT code (85 atoms): 1,232 s on 16 vCPUs (Intel Xeon)."]}